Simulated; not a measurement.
{"formula": "Ag2O3", "space_group": "Fdd2", "property": "elastic stiffness", "method": {"name": "r²SCAN, from the stresses under strains of about 1% with the atoms relaxed, at 0 K", "program": "dft", "known_error": "In our tests of r²SCAN on semiconductors and insulators without moments, the bulk modulus was typically 6% from the measured one (167 crystals), and the shear modulus 4%, mostly too high (57)."}, "notes": ["The constants are the independent ones, in Voigt's notation, with x along a and y in the plane of a and b.", "The first three moduli are a polycrystal's, as Hill's means of Reuss's and Voigt's bounds, and they give the sound speeds and the Debye temperature. The hydrostatic bulk modulus is a single crystal's, in the limit of zero pressure. The minimum conductivity is Cahill's estimate of what vibrations alone would carry in the same solid fully disordered, at high temperature, and isn't the crystal's.", "An elastically stable crystal can still have unstable vibrations.", "The remaining notes are on the crystal's structure and ground state.", "In our tests on oxides and fluorides of Cu or Ag that is beyond divalent, the gap in r²SCAN was typically 45 to 65% narrower than HSE06's, which may itself be too wide."], "structure": {"cell": {"a": 10.497, "b": 12.904, "c": 3.694}, "sites": [["Ag", "16b", 0.1175, 0.2035, 0], ["O", "8a", 0, 0, 0.0864], ["O", "16b", 0.0173, 0.3323, 0.1198]], "relaxed_in": "r²SCAN", "starting_structure": "a measured one from the Crystallography Open Database"}, "values": {"bulk_modulus_GPa": 94.7, "shear_modulus_GPa": 38.8, "young_modulus_GPa": 102, "poisson_ratio": 0.32, "elastically_stable": true, "elastic_constants_GPa": {"C11": 197, "C12": 73.3, "C13": 73.4, "C22": 202, "C23": 85.3, "C33": 85.1, "C44": 53.9, "C55": 26.0, "C66": 58.1}, "density_g_per_cm3": 7.0, "hydrostatic_bulk_modulus_GPa": 84.1, "bulk_modulus_bounds_GPa": [84.1, 105], "shear_modulus_bounds_GPa": [33.2, 44.4], "universal_anisotropy_index": 1.9, "bulk_over_shear_modulus": 2.44, "young_moduli_along_x_y_z_GPa": [133, 117, 38.5], "linear_compressibilities_along_x_y_z_per_TPa": [1.03, -0.02, 10.9], "longitudinal_sound_speed_km_per_s": 4.57, "transverse_sound_speed_km_per_s": 2.35, "mean_sound_speed_km_per_s": 2.64, "debye_temperature_K": 338, "minimum_lattice_thermal_conductivity_W_per_m_K": 0.96}, "measured": ["Measured: density 7.084 g/cm³."], "ground_state": {"method": "r²SCAN", "program": "dft", "energy_above_hull_meV_per_atom": 86, "magnetic_order": "none"}, "run_times": {"this_property": ["r²SCAN relaxation in a fixed cell for the elastic constants, 7 runs (10 atoms, 648 k-points): from 27 s (2 steps) to 2.5 min (5 steps) on 16 vCPUs (AMD EPYC), summing to 9.7 min."]}}